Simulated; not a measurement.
{"formula": "Ni3Al", "space_group": "Pm-3m", "property": "relaxed structure and ground state", "method": {"name": "AM05", "program": "VASP 6.6.1", "in_general": "The crystal is relaxed with density functional theory in VASP, a plane-wave PAW code, using AM05, a GGA functional, with spin. DFT starts from a learned potential's guess (PET-MAD or PET-OMat) where that lies near the starting structure, and from the starting structure too where the guess goes far. A few collinear magnetic orders are tried wherever a moment survives, and the relaxation keeps the starting symmetry unless such an order lowers it. All this is at 0 K, for perfectly ordered crystals, without zero-point energy, spin–orbit coupling, a Hubbard U or long-range dispersion forces. VASP gives the energies, forces and stresses, and our own optimiser moves the atoms and the cell, with the stress corrected for the finite cutoff."}, "caution": "Some of these results are doubtful; see the notes after them.", "values": {"volume_Å3_per_atom": 10.89, "density_g_per_cm3": 7.74, "formation_energy_eV_per_atom": -0.443, "band_gap_eV": 0.0, "magnetic_order": "ferromagnetic", "net_spin_moment_μB_per_formula_unit": 0.66, "largest_atomic_spin_moment_μB": 0.24}, "structure": {"cell": {"a": 3.518}, "sites": [["Ni", "3c", 0, 0.5, 0.5], ["Al", "1a", 0, 0, 0]], "relaxed_in": "AM05", "starting_structure": "a calculated one from the Materials Project", "before_relaxation": {"space_group": "Pm-3m", "cell": {"a": 3.523}, "sites": [["Ni", "3c", 0, 0.5, 0.5], ["Al", "1a", 0, 0, 0]]}}, "notes_on_the_results": {"notes": ["Relaxed Ni₃Al: space group Pm-3m, 4 atoms in the primitive cell, 10.89 Å³ per atom, 7.74 g/cm³", "Neighbours: Ni has 8 Ni at 2.49 Å and 4 Al at 2.49 Å [cuboctahedron]. Al has 12 Ni at 2.49 Å [cuboctahedron]. The shortest Al–Al distance is 3.52 Å.", "Formation energy: −0.443 eV per atom, from ferromagnetic fcc Ni (space group Fm-3m) and fcc Al (space group Fm-3m).", "Magnetism: undecided, since the lowest states are too close to rank with confidence. One has no moments, and the results here are for another, which is ferromagnetic, with a net moment of 0.66 μB per formula unit (μ₀M = 0.178 T). The moments within atomic spheres, whose radii are about 0.4 of each atom's shortest bond and so grow with it, are Ni 0.24 μB. DFT often gives a metal weak moments that the real one lacks, so these may not be real.", "This is the lowest state found from seven collinear starts. On the structure relaxed from parallel spins, rougher runs with fewer k-points give the states these energies in meV per Ni: parallel, 0; no moments, +2.8. With each relaxed and with the full k-points, the best other state lies 3.4 meV per Ni higher.", "Band gap (AM05): none, so it is a metal. The density of states at the Fermi level, averaged over about 0.1 eV, is 0.95 per eV per atom. Its spin polarisation is 47%, in favour of the minority spin."]}, "run_times": {"this_calculation": ["VASP, AM05 single point, 10 runs (light settings): from 9 s (4 atoms, 9×9×9 k-mesh) to 2.0 min (8 atoms, 432 k-points, spin-polarised) on 16 vCPUs, summing to 6.5 min.", "The learned potential PET-OMat, finite-difference Hessian to precondition DFT's relaxation, 3 runs (4 atoms): 7 to 13 s each on 4 vCPUs (AMD EPYC), summing to 28 s.", "VASP, AM05 relaxation, 3 runs (4 atoms): from 48 s (500 k-points, spin-polarised, 3 steps) to 3.0 min (2,916 k-points, spin-polarised, 10 steps) on 16 vCPUs, summing to 4.7 min.", "VASP, AM05 single point with band energies (4 atoms, 2,916 k-points, bands at 118 k-points, spin-polarised): 58 s on 16 vCPUs (AMD EPYC).", "Together these used 3.3 vCPU-hours."]}}